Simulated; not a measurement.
{"formula": "Zr7Rh3", "space_group": "P6_3mc", "property": "Bader charges", "method": {"name": "r²SCAN, with Bader's analysis of the density", "program": "our DFT code", "known_error": "In our tests on over 100 crystals, our DFT code's and VASP's mean charges of an element differed by 0.01 e in the median, and by about 0.3 e at most, in perchlorates, where our DFT code's match a calculation with all the electrons."}, "notes": ["Sites are numbered by element in the order of the structure's list, and are given only where an element's atoms differ by 0.05 e or more.", "A Bader charge is not an oxidation state: in a salt it's usually smaller, and in an alloy it also counts how the atoms share the space.", "Our own script averages the atoms' charges, and gives any maximum of the density on a bond between two like atoms of a non-metal or metalloid to those atoms.", "Electrons between the atoms, as in an electride, count as an atom's unless the density has a maximum there."], "values": {"mean_charges_e": {"Zr": 1.03, "Rh": -2.41}, "charges_of_unlike_sites_e": {"Zr1": 0.97, "Zr2": 1.19, "Zr3": 0.9}, "mean_basin_volumes_Å3": {"Zr": 18.2, "Rh": 27.2}}, "structure": {"cell": {"a": 9.166, "c": 5.733}, "sites": [["Zr", "2b", "1/3", "2/3", 0], ["Zr", "6c", 0.1313, 0.8687, 0.1807], ["Zr", "6c", 0.462, 0.538, 0.4766], ["Rh", "6c", 0.1895, 0.8105, 0.7339]], "relaxed_in": "r²SCAN", "starting_structure": "a calculated one from the Alexandria database"}, "ground_state": {"method": "r²SCAN", "program": "our DFT code", "energy_above_hull_meV_per_atom": 0, "magnetic_order": "none"}, "run_times": {"this_property": ["Our DFT code, r²SCAN single point with Bader charges (20 atoms, 324 k-points): 39 s on 16 vCPUs (AMD EPYC)."]}}